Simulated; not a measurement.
{"material": "amorphous SiO₂/largely crystalline HfO₂ with an oxide layer of 75% Zr and 25% Ge", "family": "dipole layers between amorphous silica and largely crystalline hafnia", "design": {"dopant": "Zr", "codopant": "Ge", "share": 25}, "added_cations_1e14_per_cm2": {"Ge": 1.81, "Zr": 5.44}, "method": "Learned potentials made this structure. NEP89 quenched the two films, and PET-MAD relaxed them, and then, with every mass set to 25 u, melted the middle of the stack at 5000 K, held it at 3200 K for 4.5 ps, cooled it to 1400 K in 9 ps and then to 100 K, and relaxed it. r²SCAN at 500 eV (PAW, Γ point, dipole correction) then relaxed it for up to 12 steps, towards 0.12 eV/Å. Atoms tagged 0 stayed where the potentials put them, and those tagged 2 moved as one body. The undoped stacks' and crystalline oxides' values were calculated beforehand in the DFT code, with the same PAW files. A threshold shift is the vacuum step of a blank, which is the same stack with a layer of HfO₂, less this stack's.", "check_against_measurements": "This method missed its check: for six elements, differences between mean shifts were 0.32 V off, where 0.25 was allowed and predicting no change gives 0.44. That supports a large change's direction, and not its size. The other quantities are unchecked. No measured shift was compared for Ge. No measured shift was compared for Zr.", "limits": "There is no silicon channel, gate metal or fixed charge, and the layer was put at the interface by hand. The potentials have no explicit long-range electrostatics. PET-MAD's energies favour large dipoles more than r²SCAN's do, so it probably exaggerates differences between layers. The slab's free faces can set its gap. The melt's height is fixed by an assumed volume for each oxide, which the added thickness mostly repeats.", "note": "This is one small glass. Its step scatters from glass to glass by 0.6 to 1.2 V, depending on the layer, so only the mean of many is a prediction. A state's shares are as the DFT code divides it among the atoms, and another division would give other shares.", "zero_of_the_shifts": "The blank only adds HfO₂ to HfO₂, which should shift nothing, yet its vacuum step lies 0.26 ± 0.05 V from that of the stack with no layer, for an unknown cause. So the zero of these shifts is unsure by about that much, and those from the blank were mostly more negative than the measured ones. This layer's mean shift is negative from the blank and positive from the stack with no layer, so the calculation doesn't show which way it moves a threshold.", "threshold_shift_of_all_cells_V": {"mean": -0.097, "standard_error": 0.07, "cells": 127, "mean_from_the_stack_with_no_layer": 0.168}, "r2SCAN": {"vacuum_step_hafnia_less_silica_eV": -1.809, "slab_gap_eV": 4.342, "highest_filled_state_shares": {"O": 0.96, "Si": 0.0, "Hf": 0.04, "Zr": 0.0, "Ge": 0.0}, "lowest_empty_state_shares": {"O": 0.47, "Si": 0.01, "Hf": 0.32, "Zr": 0.16, "Ge": 0.05}, "threshold_shift_V": -0.053, "largest_force_left_eV_per_angstrom": 0.082, "dopants": {"Ge": {"effective_coordination_number": 3.97, "oxygen_bond_angstrom": 1.759, "share_of_its_oxygens_on_Si": 0.29, "share_of_its_oxygens_on_Hf": 0.29}, "Zr": {"effective_coordination_number": 4.98, "oxygen_bond_angstrom": 2.056, "share_of_its_oxygens_on_Si": 0.3, "share_of_its_oxygens_on_Hf": 0.59}}, "Si_O_Si_bridges": 43, "oxygens_on_one_Si": 11, "O_O_bonds": 0}, "structure_from_the_learned_potentials": {"cell_angstrom": [10.5, 10.5, 29.0], "elements": "O O O O Si O Si O O O O O Si O O Si Si Si O Si Si O O O Si O Si O O Si O O O Si O O O O O Si Si O O Si O O O O O Si Si O O O O O O Si Si O Si O O O Si Si O O Si O O Si O Hf Hf O O O O O O O O O O O O Hf O O Hf Hf O O O Hf Hf O O Hf O Hf Hf O Hf Hf Hf Hf O O Hf O Hf O O O O O O O O O O Hf O O O O Hf Hf Hf Hf O O O O Hf O Hf O O Hf O O O Zr O Zr O O O O Ge Zr Zr O O Zr O O O Ge O O Zr O O O", "tags": "010011110010000101000110111100010010000011101100100010111111000110101101212112222211122112221222111211121121112222121111211121222112122222212111111111111111111111111111", "positions_angstrom": [[7.958, 3.794, 7.618], [6.296, 9.044, 10.082], [5.118, 6.359, 5.318], [9.864, 5.05, 6.067], [2.983, 9.532, 9.579], [0.914, 2.702, 9.784], [2.99, 4.452, 10.926], [6.865, 10.342, 12.404], [9.252, 0.925, 7.769], [0.346, 1.408, 5.636], [7.7, 5.958, 13.155], [6.62, 9.999, 7.632], [1.799, 3.466, 8.58], [5.679, 4.941, 7.406], [5.818, 0.955, 5.459], [0.844, 6.472, 11.304], [1.825, 1.175, 6.314], [6.624, 10.492, 10.786], [1.164, 7.209, 6.524], [4.845, 2.131, 6.009], [5.746, 4.946, 5.774], [6.335, 3.552, 9.718], [4.316, 3.423, 11.527], [1.703, 10.051, 6.319], [1.012, 1.207, 10.45], [7.399, 4.426, 15.393], [8.738, 6.691, 12.186], [3.055, 6.001, 14.582], [5.318, 7.782, 7.647], [0.31, 5.913, 7.098], [3.46, 8.271, 5.973], [2.155, 3.823, 12.344], [8.858, 8.914, 8.798], [5.643, 9.071, 8.581], [3.389, 8.374, 10.631], [2.117, 8.838, 8.398], [7.311, 4.863, 5.309], [4.976, 3.59, 5.257], [1.847, 2.175, 7.602], [2.095, 8.552, 6.799], [9.412, 7.507, 9.417], [1.827, 7.229, 12.35], [5.492, 1.162, 10.615], [9.296, 1.217, 6.14], [10.104, 5.795, 12.128], [3.17, 3.835, 9.375], [4.357, 10.012, 8.898], [9.771, 6.56, 8.124], [8.355, 6.969, 10.6], [6.4, 3.652, 8.09], [5.002, 7.804, 6.047], [8.697, 2.614, 5.563], [0.278, 7.615, 10.288], [8.28, 0.032, 5.59], [10.453, 0.154, 9.872], [7.931, 0.576, 10.044], [3.836, 5.808, 11.493], [9.083, 0.005, 9.075], [5.682, 2.748, 10.978], [1.616, 5.353, 10.471], [6.719, 10.214, 5.994], [3.318, 1.574, 5.736], [5.481, 2.404, 7.519], [0.75, 1.372, 12.032], [9.614, 8.302, 14.518], [8.514, 4.124, 6.121], [2.397, 0.384, 10.23], [6.064, 8.851, 5.37], [6.715, 5.482, 14.366], [9.139, 8.066, 12.994], [1.253, 4.799, 7.831], [3.39, 7.342, 11.868], [6.367, 2.514, 21.919], [9.674, 0.899, 18.416], [7.832, 2.511, 23.312], [6.324, 7.859, 20.134], [6.042, 10.044, 17.922], [1.114, 6.014, 21.922], [1.115, 9.518, 21.919], [1.117, 2.517, 21.929], [9.09, 9.527, 21.721], [3.878, 7.768, 23.678], [4.332, 7.897, 13.041], [9.473, 2.84, 14.121], [0.1, 8.136, 20.027], [6.684, 4.259, 23.741], [3.842, 9.528, 21.722], [1.336, 10.23, 15.882], [5.207, 6.13, 18.269], [3.877, 4.266, 23.688], [5.254, 7.762, 22.212], [7.837, 6.011, 23.31], [8.477, 6.513, 18.486], [1.44, 7.766, 23.731], [9.093, 2.515, 21.73], [5.248, 0.764, 22.211], [6.672, 5.948, 19.586], [8.352, 8.574, 15.531], [1.477, 1.529, 15.112], [10.498, 0.767, 22.214], [5.636, 0.742, 20.156], [6.985, 9.723, 19.707], [1.822, 9.414, 19.849], [6.69, 7.762, 23.737], [9.891, 7.897, 18.245], [7.19, 2.733, 19.756], [7.837, 9.515, 23.308], [1.827, 2.323, 19.693], [2.959, 0.5, 19.498], [3.386, 2.789, 18.492], [2.587, 6.014, 23.308], [6.364, 9.513, 21.922], [2.585, 2.515, 23.316], [9.124, 4.266, 23.685], [0.6, 6.351, 17.884], [1.433, 0.764, 23.74], [9.051, 0.852, 16.481], [4.042, 3.144, 15.365], [3.565, 0.827, 16.592], [5.705, 4.213, 20.17], [9.124, 0.763, 23.686], [8.519, 9.479, 18.237], [5.512, 4.798, 13.581], [9.777, 4.719, 18.514], [6.681, 0.764, 23.737], [2.888, 7.866, 19.492], [3.875, 0.767, 23.684], [1.436, 4.268, 23.743], [0.002, 7.767, 22.209], [3.299, 6.358, 18.282], [1.324, 5.798, 15.882], [0.001, 4.263, 22.217], [0.762, 9.596, 17.813], [9.091, 6.017, 21.725], [9.129, 7.768, 23.678], [3.844, 6.012, 21.725], [2.586, 9.518, 23.306], [3.842, 2.519, 21.73], [5.249, 4.26, 22.216], [0.584, 3.991, 19.879], [6.366, 6.01, 21.926], [2.505, 2.875, 16.52], [8.182, 0.904, 19.812], [6.209, 2.379, 18.08], [2.922, 7.344, 16.643], [8.637, 2.992, 15.867], [1.597, 4.011, 14.925], [7.383, 10.09, 16.286], [0.985, 1.94, 17.866], [7.095, 1.27, 14.963], [5.507, 9.502, 15.376], [0.448, 0.745, 20.104], [6.399, 1.256, 13.351], [4.676, 1.177, 18.394], [4.308, 7.594, 14.984], [8.146, 4.479, 19.759], [6.046, 6.703, 15.216], [0.785, 2.66, 13.485], [10.496, 7.131, 15.211], [8.89, 2.791, 18.169], [2.442, 4.767, 17.3], [4.235, 0.167, 15.061], [0.037, 9.634, 14.625], [2.917, 9.484, 14.897], [3.693, 4.244, 13.761], [10.056, 4.395, 16.525], [6.67, 2.645, 12.32], [4.623, 1.113, 13.661]]}, "structure_after_r2SCAN": {"cell_angstrom": [10.5, 10.5, 29.0], "elements": "O O O O Si O Si O O O O O Si O O Si Si Si O Si Si O O O Si O Si O O Si O O O Si O O O O O Si Si O O Si O O O O O Si Si O O O O O O Si Si O Si O O O Si Si O O Si O O Si O Hf Hf O O O O O O O O O O O O Hf O O Hf Hf O O O Hf Hf O O Hf O Hf Hf O Hf Hf Hf Hf O O Hf O Hf O O O O O O O O O O Hf O O O O Hf Hf Hf Hf O O O O Hf O Hf O O Hf O O O Zr O Zr O O O O Ge Zr Zr O O Zr O O O Ge O O Zr O O O", "tags": "010011110010000101000110111100010010000011101100100010111111000110101101212112222211122112221222111211121121112222121111211121222112122222212111111111111111111111111111", "positions_angstrom": [[7.958, 3.794, 7.618], [6.299, 9.056, 10.085], [5.118, 6.359, 5.318], [9.864, 5.05, 6.067], [2.98, 9.55, 9.56], [0.916, 2.725, 9.786], [3.092, 4.523, 10.855], [6.973, 10.392, 12.374], [9.252, 0.925, 7.769], [0.346, 1.408, 5.636], [7.933, 6.084, 13.212], [6.62, 9.999, 7.632], [1.799, 3.466, 8.58], [5.679, 4.941, 7.406], [5.818, 0.955, 5.459], [0.973, 6.556, 11.244], [1.825, 1.175, 6.314], [6.638, 10.508, 10.768], [1.164, 7.209, 6.524], [4.845, 2.131, 6.009], [5.746, 4.946, 5.774], [6.379, 3.579, 9.698], [4.428, 3.505, 11.502], [1.703, 10.051, 6.319], [1.01, 1.228, 10.458], [7.523, 4.619, 15.437], [8.912, 6.778, 12.176], [3.286, 6.163, 14.472], [5.318, 7.782, 7.647], [0.31, 5.913, 7.098], [3.46, 8.271, 5.973], [2.269, 3.937, 12.256], [8.858, 8.914, 8.798], [5.643, 9.071, 8.581], [3.43, 8.376, 10.558], [2.117, 8.838, 8.398], [7.311, 4.863, 5.309], [4.976, 3.59, 5.257], [1.847, 2.175, 7.602], [2.095, 8.552, 6.799], [9.456, 7.527, 9.407], [1.954, 7.285, 12.316], [5.509, 1.19, 10.646], [9.296, 1.217, 6.14], [10.264, 5.86, 12.092], [3.198, 3.818, 9.347], [4.357, 10.012, 8.898], [9.771, 6.56, 8.124], [8.442, 6.994, 10.613], [6.4, 3.652, 8.09], [5.002, 7.804, 6.047], [8.697, 2.614, 5.563], [0.344, 7.677, 10.246], [8.28, 0.032, 5.59], [10.425, 0.183, 9.914], [7.909, 0.606, 9.988], [3.961, 5.859, 11.453], [9.083, 0.01, 9.07], [5.763, 2.778, 10.955], [1.761, 5.472, 10.385], [6.719, 10.214, 5.994], [3.318, 1.574, 5.736], [5.481, 2.404, 7.519], [0.797, 1.448, 12.041], [9.836, 8.508, 14.407], [8.514, 4.124, 6.121], [2.384, 0.392, 10.218], [6.064, 8.851, 5.37], [6.88, 5.641, 14.358], [9.363, 8.182, 12.901], [1.253, 4.799, 7.831], [3.513, 7.395, 11.816], [6.717, 2.828, 21.738], [9.949, 1.164, 18.287], [8.181, 2.825, 23.13], [6.582, 8.157, 19.958], [6.296, 10.317, 17.778], [1.463, 6.328, 21.741], [1.464, 9.832, 21.737], [1.466, 2.831, 21.747], [9.439, 9.841, 21.54], [4.228, 8.082, 23.496], [4.51, 8.003, 12.91], [9.616, 3.123, 14.058], [0.396, 8.433, 19.85], [7.034, 4.574, 23.56], [4.191, 9.842, 21.541], [1.567, 10.421, 15.694], [5.429, 6.417, 18.123], [4.226, 4.58, 23.507], [5.604, 8.076, 22.031], [8.186, 6.325, 23.129], [8.755, 6.811, 18.331], [1.789, 8.081, 23.55], [9.442, 2.829, 21.548], [5.598, 1.078, 22.03], [6.938, 6.249, 19.396], [8.582, 8.781, 15.421], [1.68, 1.726, 14.983], [10.848, 1.081, 22.032], [5.937, 1.083, 19.975], [7.258, 10.017, 19.542], [2.11, 9.72, 19.654], [7.039, 8.076, 23.556], [10.179, 8.168, 18.076], [7.483, 3.019, 19.577], [8.186, 9.83, 23.126], [2.128, 2.62, 19.538], [3.261, 0.809, 19.356], [3.672, 3.075, 18.322], [2.936, 6.328, 23.126], [6.713, 9.827, 21.741], [2.934, 2.829, 23.135], [9.474, 4.58, 23.504], [0.893, 6.61, 17.772], [1.782, 1.078, 23.559], [9.269, 1.112, 16.372], [4.272, 3.324, 15.251], [3.769, 1.004, 16.478], [5.996, 4.503, 19.982], [9.473, 1.078, 23.505], [8.788, 9.733, 18.116], [5.72, 4.948, 13.518], [10.054, 5.012, 18.388], [7.031, 1.078, 23.556], [3.162, 8.166, 19.312], [4.224, 1.081, 23.503], [1.785, 4.582, 23.561], [0.351, 8.081, 22.028], [3.518, 6.613, 18.14], [1.555, 5.998, 15.739], [0.35, 4.578, 22.036], [1.029, 9.884, 17.653], [9.441, 6.331, 21.544], [9.478, 8.082, 23.497], [4.193, 6.326, 21.544], [2.935, 9.833, 23.125], [4.191, 2.833, 21.549], [5.598, 4.574, 22.035], [0.89, 4.304, 19.734], [6.715, 6.324, 21.744], [2.714, 3.101, 16.377], [8.464, 1.182, 19.677], [6.526, 2.644, 17.882], [3.147, 7.589, 16.499], [8.827, 3.228, 15.822], [1.806, 4.198, 14.801], [7.623, 10.307, 16.161], [1.248, 2.228, 17.739], [7.314, 1.442, 14.853], [5.734, 9.689, 15.267], [0.747, 1.042, 19.944], [6.593, 1.366, 13.265], [4.959, 1.479, 18.218], [4.516, 7.782, 14.859], [8.42, 4.784, 19.605], [6.241, 6.908, 15.148], [0.901, 2.843, 13.387], [10.744, 7.396, 15.159], [9.186, 3.06, 18.08], [2.679, 5.005, 17.147], [4.454, 0.341, 14.963], [0.23, 9.863, 14.459], [3.142, 9.668, 14.724], [3.892, 4.387, 13.632], [10.284, 4.656, 16.406], [6.838, 2.73, 12.214], [4.821, 1.291, 13.573]]}, "run_times": ["melt and quench of 2 cells with the learned potential PET-MAD, 64 runs (168 atoms): 2,061 to 4,903 s each on 4 vCPUs (AMD EPYC, Intel Xeon).", "r²SCAN relaxation, 128 runs (168 atoms): 101 to 600 s each on 16 vCPUs (AMD EPYC, Intel Xeon).", "HSE06 single point, 4 runs (168 atoms): 434 to 776 s each on 16 vCPUs (AMD EPYC, Intel Xeon)."]}